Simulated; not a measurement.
{"material": "amorphous La₅₃Hf₄₇ oxide", "family": "amorphous high-κ oxides", "design": {"base": "Hf", "second": "La", "second_percent": 53, "third": null, "third_percent": 0, "fourth": null, "fourth_percent": 0, "nitrogen": 0}, "nominal_atomic_percent": {"Hf": 17.18, "La": 19.38, "O": 63.44}, "method": "One cell of this glass, which learned potentials quenched from the melt and DFT then relaxed. One cell's values scatter about the glass's. Springs kept the hot anions from pairing. So fast a quench leaves more disorder than a real glass has, and the composition may really crystallise or unmix. VASP then calculated the cells in r²SCAN+rVV10 at one k-point, without spin. A cell counts as relaxed if no force is over 0.15 eV/Å. A learned potential proposes how the ions follow a strain or a field, and directions in which it slides are pinned. That can leave one cell's modulus a fifth too high. The moduli are Voigt's averages, an upper bound. Neighbours are counted within 1.32 times the cation's usual distance to its three nearest anions, and their means are over the cations. The mean bond length averages each kind of bond's median. The formation energy is from the elements' crystals and molecules, whose runs had their own cutoff and k-meshes, with no correction. The electrons' responses are plain r²SCAN's. The spectrum is of independent electrons on a finer mesh, with the empty bands raised by HSE06's shift. Tauc's line is fitted where α is 30,000 to 200,000 per cm, and no gap is given where it ends well below the cells' lowest transitions. The index is at 633 nm, from ε∞ in a finite field, with that spectrum's dispersion.", "check_against_measurements": {"summary": "Against measurements on dense films and bulk glasses of oxides and oxynitrides, this method's mean error, and its root-mean-square error in a change, were: density 1% low and 5% (45 cases); Young's modulus 18% low and 21% (29 cases); index 1% high and 3% (34 cases); dielectric constant κ 3% low and 37% (76 cases); Tauc gap 13% low and 23% (31 cases, and 1 with no value). Over amorphous materials of all sorts, they were 1% high and 2% for 50 bond lengths, and 1% high and 13% for 53 coordination numbers. No formation energy or thermal conductivity was compared.", "properties": {"density": {"bar": "met", "least_change_taken_as_resolved": "12%"}, "Young's modulus": {"bar": "missed, with an error in a change of 21% (23% among films), against a bar of 11% and 64% for predicting no change", "least_change_taken_as_resolved": "26%"}, "refractive index": {"bar": "missed, with an error in a change of 4.1% among films, against a bar of 3.5% and 19% for predicting no change", "least_change_taken_as_resolved": "7%"}, "dielectric constant κ": {"bar": "missed, with an error in a change of 37% (45% among films), against a bar of 15% and 90% for predicting no change", "least_change_taken_as_resolved": "57%"}, "Tauc gap": {"bar": "missed, with an error in a change of 23%, against a bar of 9% and 39% for predicting no change", "least_change_taken_as_resolved": "26%"}, "mean bond length": {"bar": "missed, with an error in a change of 2.7% among films, against a bar of 2% and 22% for predicting no change", "least_change_taken_as_resolved": "4%"}, "mean coordination number": {"bar": "missed, with an error in a change of 13% (15% among films), against a bar of 10% and 69% for predicting no change", "least_change_taken_as_resolved": "17%"}}}, "known_limit": "In the comparison with measurements, five of nine films with much La or Zr had a calculated κ of 1.6 to 1.8 times the measured one, though two of LaLuO₃ had a third too little. So a rise in κ that comes from adding either may not be real.", "atoms_in_the_cell": {"Hf": 17, "La": 18, "O": 61}, "density_g_per_cm3": 7.521, "youngs_modulus_gpa": 104.193, "mean_coordination": 6.4, "mean_bond_length_angstrom": 2.299, "formation_energy_ev_per_atom": -3.751, "bulk_modulus_gpa": 90.386, "shear_modulus_gpa": 39.833, "failures": [], "structure_from_the_learned_potential": {"cubic_cell_side_angstrom": 11.335, "positions_angstrom": {"Hf": [[7.16, 6.336, 0.371], [6.346, 1.949, 5.647], [10.498, 4.236, 6.622], [2.819, 7.779, 0.96], [8.666, 8.53, 9.514], [4.537, 10.48, 3.289], [3.514, 1.254, 10.983], [10.776, 8.77, 4.463], [8.354, 9.239, 2.497], [1.592, 4.6, 9.949], [9.809, 4.922, 9.471], [6.836, 1.01, 2.198], [0.234, 7.254, 7.837], [9.125, 11.226, 0.08], [0.656, 3.369, 1.637], [1.096, 10.778, 1.934], [8.923, 3.344, 0.599]], "La": [[9.204, 1.237, 8.224], [2.864, 1.797, 3.959], [9.992, 1.119, 3.948], [1.704, 5.689, 4.15], [4.132, 4.534, 1.144], [2.679, 8.901, 5.947], [4.062, 4.537, 6.537], [5.235, 7.169, 3.568], [6.99, 9.489, 5.978], [4.535, 0.049, 7.885], [6.022, 3.693, 9.384], [7.785, 4.408, 3.43], [10.661, 6.806, 0.943], [1.02, 10.237, 9.823], [7.664, 6.028, 6.706], [5.723, 9.7, 0.138], [1.398, 1.753, 7.423], [4.404, 7.216, 9.001]], "O": [[8.006, 4.385, 10.423], [0.856, 1.465, 2.561], [4.891, 0.101, 10.158], [9.002, 9.194, 0.507], [8.686, 5.354, 1.439], [11.262, 10.478, 3.615], [1.247, 7.945, 4.147], [2.429, 3.663, 2.704], [9.018, 6.675, 10.469], [4.782, 9.243, 4.81], [8.579, 10.566, 9.552], [4.801, 0.903, 2.063], [10.776, 4.189, 11.264], [8.858, 9.739, 4.517], [7.655, 1.844, 4.014], [11.22, 8.616, 6.396], [7.383, 0.584, 6.722], [11.153, 11.118, 0.333], [9.225, 4.796, 5.235], [2.597, 11.216, 6.593], [5.501, 5.617, 10.79], [2.519, 11.138, 0.571], [3.116, 4.595, 8.736], [10.71, 8.603, 9.202], [2.594, 0.963, 9.268], [1.101, 8.741, 1.136], [7.075, 7.329, 4.977], [3.665, 6.48, 5.319], [4.854, 9.144, 7.612], [6.752, 7.986, 10.299], [9.21, 1.808, 10.639], [6.57, 10.324, 2.9], [10.67, 2.254, 6.121], [3.289, 6.445, 2.398], [3.709, 8.581, 10.709], [9.804, 7.846, 2.925], [2.37, 3.152, 5.671], [5.261, 2.405, 7.359], [6.074, 5.455, 2.106], [6.121, 3.951, 5.174], [10.008, 2.905, 2.285], [8.885, 3.7, 7.958], [4.253, 8.945, 1.995], [0.267, 6.108, 9.671], [5.009, 0.786, 4.802], [8.874, 0.014, 2.183], [7.98, 8.239, 7.679], [4.713, 2.846, 10.998], [9.804, 6.045, 7.773], [2.584, 10.805, 3.435], [0.33, 5.229, 2.297], [0.144, 3.722, 8.591], [7.002, 7.906, 1.73], [7.228, 2.877, 1.552], [0.62, 5.646, 6.387], [1.958, 3.098, 0.02], [2.142, 7.849, 8.036], [11.232, 0.326, 8.476], [5.758, 5.512, 7.907], [2.497, 6.019, 11.213], [7.114, 0.258, 0.396]]}}, "structure_relaxed_by_dft": {"cubic_cell_side_angstrom": 11.286, "positions_angstrom": {"Hf": [[7.113, 6.266, 0.352], [6.257, 2.004, 5.532], [10.585, 4.21, 6.585], [2.833, 7.738, 0.979], [8.625, 8.481, 9.47], [4.498, 10.497, 3.2], [3.652, 1.124, 11.066], [10.68, 8.721, 4.477], [8.318, 9.205, 2.457], [1.586, 4.587, 9.981], [9.762, 4.883, 9.408], [6.831, 1.003, 2.137], [0.251, 7.264, 7.824], [9.108, 11.185, 11.282], [0.673, 3.313, 1.681], [1.047, 10.69, 1.945], [8.898, 3.321, 0.576]], "La": [[9.18, 1.212, 8.111], [2.554, 1.676, 4.266], [9.911, 1.087, 3.981], [1.688, 5.68, 4.141], [4.097, 4.464, 1.213], [2.677, 8.932, 5.862], [3.967, 4.561, 6.526], [5.243, 7.166, 3.557], [6.969, 9.405, 5.989], [4.568, 0.084, 7.866], [5.921, 3.689, 9.34], [7.84, 4.409, 3.409], [10.628, 6.77, 0.901], [1.134, 10.109, 9.832], [7.661, 5.904, 6.652], [5.772, 9.632, 0.167], [1.424, 1.785, 7.636], [4.435, 7.257, 8.945]], "O": [[7.941, 4.365, 10.356], [0.79, 1.404, 2.584], [5.001, 0.08, 10.095], [8.883, 9.155, 0.442], [8.671, 5.316, 1.405], [11.217, 10.424, 3.666], [1.229, 7.948, 4.163], [2.402, 3.562, 2.821], [8.969, 6.63, 10.407], [4.808, 9.314, 4.769], [8.504, 10.518, 9.432], [4.801, 0.728, 1.703], [10.745, 4.168, 11.202], [8.806, 9.752, 4.478], [7.628, 1.866, 3.98], [11.088, 8.623, 6.409], [7.186, 0.594, 6.665], [11.095, 11.007, 0.351], [9.334, 4.769, 5.177], [2.644, 0.107, 6.421], [5.423, 5.57, 10.76], [2.484, 11.007, 0.599], [3.086, 4.496, 8.726], [10.655, 8.557, 9.22], [2.662, 0.795, 9.318], [1.089, 8.65, 1.133], [7.115, 7.267, 4.926], [3.646, 6.556, 5.351], [4.881, 9.13, 7.546], [6.693, 7.899, 10.236], [9.192, 1.816, 10.526], [6.542, 10.276, 2.815], [10.63, 2.166, 6.138], [3.293, 6.391, 2.427], [3.684, 8.567, 10.668], [9.765, 7.824, 2.886], [2.086, 3.302, 5.782], [5.087, 2.411, 7.211], [6.056, 5.417, 2.115], [6.184, 4.019, 5.207], [9.945, 2.894, 2.282], [8.873, 3.675, 7.874], [4.254, 8.882, 1.991], [0.271, 6.091, 9.634], [4.934, 1.019, 4.428], [8.84, 0.029, 2.126], [7.933, 8.112, 7.647], [4.662, 2.833, 10.951], [9.811, 5.991, 7.708], [2.551, 10.698, 3.446], [0.353, 5.202, 2.281], [0.154, 3.717, 8.565], [6.984, 7.844, 1.713], [7.183, 2.874, 1.511], [0.696, 5.722, 6.406], [1.947, 3.073, 0.077], [2.105, 8.036, 8.059], [11.206, 0.308, 8.522], [5.71, 5.494, 7.863], [2.475, 5.989, 11.205], [7.131, 0.288, 0.337]]}}, "run_times": ["melt and quench on the learned potential PET-MAD-S 1.6 (with VASP's single points, to correct its pressure), 6 runs (96 to 104 atoms): 5,594 to 16,414 s each on 4 vCPUs (AMD EPYC, Intel Xeon).", "r²SCAN+rVV10 relaxation in VASP, 6 runs (96 to 104 atoms): 722 to 2,689 s each on 16 vCPUs (AMD EPYC).", "r²SCAN response to a field in VASP, 4 runs (101 to 104 atoms): 2,859 to 4,791 s each on 16 vCPUs (AMD EPYC, Intel Xeon).", "r²SCAN response to a field in VASP (again, by damped steps, as the Born charges had missed their sum rule) (101 atoms): 3,139 s on 16 vCPUs (AMD EPYC).", "r²SCAN+rVV10 force constants in VASP, 4 runs (101 to 104 atoms): 1,064 to 2,738 s each on 16 vCPUs (AMD EPYC, Intel Xeon).", "r²SCAN+rVV10 elastic constants in VASP, 6 runs (96 to 104 atoms): 2,030 to 4,405 s each on 16 vCPUs (AMD EPYC, Intel Xeon).", "HSE06 levels in VASP, 4 runs (101 to 104 atoms): 314 to 857 s each on 16 vCPUs (AMD EPYC).", "r²SCAN optical spectrum in VASP, 4 runs (101 to 104 atoms): 1,034 to 2,179 s each on 16 vCPUs (AMD EPYC)."]}